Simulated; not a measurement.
{"formula": "C10H22Cl4Cu2N2", "space_group": "P2_1/c", "property": "electric field gradients and quadrupole couplings", "method": {"name": "r²SCAN+rVV10", "program": "dft", "known_error": "In our tests on 74 crystals, 83 quadrupole couplings of various elements lay typically 10% from the measured ones, and within 25% four times in five, though small ones can be far off."}, "notes": ["The gradients are for atoms at rest. Vzz is the tensor's principal value of largest size. A coupling is the size of eQVzz/h, for the isotope's tabulated quadrupole moment Q (Stone, IAEA, INDC(NDS)-0833, 2021). A site's number counts its element's sites in the structure's order.", "Our tests had no ²H, and no ¹⁴N in a molecule. Where water or a CH₃, NH₃ or NH₄ group turns, a measured coupling is an average, and can be far smaller.", "The remaining notes are on the crystal's structure and ground state.", "r²SCAN binds monovalent Cu in halides too weakly against divalent Cu and the metal, by 0.3 to 0.5 eV for each Cu atom in our tests against measurement. So it makes the real CuCl, CuBr and CuI unstable, and halides with less Cu too stable.", "r²SCAN+rVV10 puts Cu's and Ag's filled d levels too high, so such a compound's gap is typically 0.6 to 1.1 eV too narrow, and can close."], "caution": "Some of these results are doubtful; see the notes after them.", "values": {"sites": {"N": {"Vzz_1e21_V_per_m2": 1.8, "asymmetry": 0.99, "isotope": "14N", "quadrupole_coupling_size_MHz": 0.888, "highest_NQR_line_MHz": 0.885}, "H1": {"Vzz_1e21_V_per_m2": 2.72, "asymmetry": 0.05, "isotope": "2H", "quadrupole_coupling_size_MHz": 0.188, "highest_NQR_line_MHz": 0.143}, "H2": {"Vzz_1e21_V_per_m2": 2.84, "asymmetry": 0.04, "isotope": "2H", "quadrupole_coupling_size_MHz": 0.196, "highest_NQR_line_MHz": 0.149}, "H3": {"Vzz_1e21_V_per_m2": 2.63, "asymmetry": 0.03, "isotope": "2H", "quadrupole_coupling_size_MHz": 0.182, "highest_NQR_line_MHz": 0.138}, "H4": {"Vzz_1e21_V_per_m2": 2.68, "asymmetry": 0.05, "isotope": "2H", "quadrupole_coupling_size_MHz": 0.185, "highest_NQR_line_MHz": 0.141}, "H5": {"Vzz_1e21_V_per_m2": 2.68, "asymmetry": 0.03, "isotope": "2H", "quadrupole_coupling_size_MHz": 0.185, "highest_NQR_line_MHz": 0.14}, "H6": {"Vzz_1e21_V_per_m2": 2.74, "asymmetry": 0.04, "isotope": "2H", "quadrupole_coupling_size_MHz": 0.19, "highest_NQR_line_MHz": 0.144}, "H7": {"Vzz_1e21_V_per_m2": 2.72, "asymmetry": 0.05, "isotope": "2H", "quadrupole_coupling_size_MHz": 0.188, "highest_NQR_line_MHz": 0.143}, "H8": {"Vzz_1e21_V_per_m2": 2.67, "asymmetry": 0.05, "isotope": "2H", "quadrupole_coupling_size_MHz": 0.185, "highest_NQR_line_MHz": 0.141}, "H9": {"Vzz_1e21_V_per_m2": 2.69, "asymmetry": 0.04, "isotope": "2H", "quadrupole_coupling_size_MHz": 0.186, "highest_NQR_line_MHz": 0.141}, "H10": {"Vzz_1e21_V_per_m2": 2.73, "asymmetry": 0.04, "isotope": "2H", "quadrupole_coupling_size_MHz": 0.188, "highest_NQR_line_MHz": 0.143}, "H11": {"Vzz_1e21_V_per_m2": 2.59, "asymmetry": 0.03, "isotope": "2H", "quadrupole_coupling_size_MHz": 0.179, "highest_NQR_line_MHz": 0.136}, "Cu": {"Vzz_1e21_V_per_m2": 11.2, "asymmetry": 0.06, "Vzz_axis": "at 89° to its shortest bond (to Cl)", "isotope": "63Cu", "quadrupole_coupling_size_MHz": 59.5, "highest_NQR_line_MHz": 29.8}, "C1": {"Vzz_1e21_V_per_m2": 3.78, "asymmetry": 0.09}, "C2": {"Vzz_1e21_V_per_m2": -0.85, "asymmetry": 0.83}, "C3": {"Vzz_1e21_V_per_m2": 3.79, "asymmetry": 0.12}, "C4": {"Vzz_1e21_V_per_m2": -0.25, "asymmetry": 0.17}, "C5": {"Vzz_1e21_V_per_m2": -0.86, "asymmetry": 0.78}, "Cl1": {"Vzz_1e21_V_per_m2": 6.41, "asymmetry": 0.71, "isotope": "35Cl", "quadrupole_coupling_size_MHz": 12.7, "highest_NQR_line_MHz": 6.84}, "Cl2": {"Vzz_1e21_V_per_m2": -8.9, "asymmetry": 0.45, "isotope": "35Cl", "quadrupole_coupling_size_MHz": 17.6, "highest_NQR_line_MHz": 9.08}}}, "structure": {"cell": {"a": 8.453, "b": 15.594, "c": 5.835, "beta": 99.29}, "sites": [["N", "4e", 0.1655, 0.1334, 0.2425], ["H", "4e", 0.0245, 0.024, 0.254], ["H", "4e", 0.093, 0.1591, 0.0999], ["H", "4e", 0.1256, 0.1564, 0.3899], ["H", "4e", 0.1682, 0.0175, 0.0641], ["H", "4e", 0.2394, 0.0131, 0.5956], ["H", "4e", 0.249, 0.573, 0.9037], ["H", "4e", 0.3328, 0.2324, 0.2552], ["H", "4e", 0.3619, 0.146, 0.0688], ["H", "4e", 0.4219, 0.1394, 0.6011], ["H", "4e", 0.4322, 0.6446, 0.0819], ["H", "4e", 0.4648, 0.0045, 0.2361], ["Cu", "4e", 0.1879, 0.7334, 0.7388], ["C", "4e", 0.1481, 0.0382, 0.2359], ["C", "4e", 0.2668, 0.504, 0.9239], ["C", "4e", 0.3331, 0.1628, 0.2392], ["C", "4e", 0.4389, 0.0226, 0.4089], ["C", "4e", 0.4486, 0.1202, 0.4304], ["Cl", "4e", 0.0473, 0.168, 0.7154], ["Cl", "4e", 0.2851, 0.6588, 0.4607]], "relaxed_in": "r²SCAN+rVV10", "starting_structure": "a measured one from the Crystallography Open Database"}, "ground_state": {"method": "r²SCAN+rVV10", "program": "dft", "energy_above_hull_meV_per_atom": 69, "magnetic_order": "none"}, "notes_on_the_results": {"notes": ["Among the atoms of Cu, Vzz lies along 2 different directions.", "By Löwdin's projections, Cu's d orbitals hold 9.86 electrons, and dxy + dx²−y² − (dxz + dyz)/2 − dz² is +0.01, with z along the axis of Vzz. These counts move charge from anions to cations, so they compare only between sites with like neighbours, and to about 0.03 electron. A positive imbalance makes Vzz more positive, but uneven p orbitals, which aren't counted, often outweigh it.", "Where the asymmetry is near 1, Vzz's sign and axis say little."]}, "run_times": {"this_property": ["r²SCAN+rVV10 single point with electric field gradients (80 atoms, 56 k-points): 29 s on 16 vCPUs (AMD EPYC).", "r²SCAN+rVV10 single point (80 atoms, 56 k-points): 51 s on 16 vCPUs (AMD EPYC).", "Together these used 21 vCPU-minutes."]}}